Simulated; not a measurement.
{"material": "Hf0.5Zr0.5O2 with Ge on 6.25% of the cation sites, as a (001) film at +2% biaxial strain", "series": ["Hf0.5Zr0.5O2 with 2 X on cation sites, in a cell of 32 formula units, as a (001) film at +2% strain: the element X changes", "Hf0.5Zr0.5O2 with 2 Ge on cation sites, in a cell of 32 formula units, as a (001) film: the strain changes", "Fluorite oxides with 2 Ge on cation sites, in a cell of 32 formula units, as a (001) film at +2% strain: the host changes", "Hf0.5Zr0.5O2 with n Ge on cation sites, in a cell of 32 formula units, as a (001) film at +2% strain: the number n changes"], "method": "Plane-wave PAW DFT in our DFT code, with static nuclei, in a neutral periodic cell of 32 formula units, Hf15Zr15Ge2O64. Structures were searched with the learned potential PET-MAD, which also proposed the steps, and relaxed on r²SCAN+rVV10's forces at the k-point (¼, ¼, ¼). Values in r²SCAN, PBEsol and LDA are each relaxed again in that functional, on its own lattice, and HSE06's are single points on the r²SCAN+rVV10 structures. Energies, gaps and charges are taken on four k-points that include Γ, after a search for lower electronic states, which also tries spin in the main method, and in the others if the gap is narrow. A gap is between the last filled and the first empty level there, a defect's included. The smooth cutoff is centred at 570 eV, or 510 eV in HSE06. The film is a bulk cell with no surfaces, whose plane is held at this strain from the same composition's stress-free polar phase (positive is tensile). It can stretch and shear out of that plane. The polar phase's long axis is a, its polar and spacer layers alternate along b, and its polar axis is c. Space groups are those of the pure oxides. The starting state was tested for a plateau by relaxing its atoms further, towards 0.001 eV/Å, and then its cell if they moved, and any fall of over 0.5 meV per formula unit was kept. The reversed states and any minimum on a route weren't tested so. The cations are in one fixed quasi-random arrangement. Coordinations are Hoppe's effective ones, with their weighted bond lengths. The dopants' and vacancies' sites aren't searched again in the reversed state, so it can differ in energy. Uniform reversal is a climbing elastic band on which the rows of anions along c are held in step, as is the ions' net shift along a and b. The atoms are otherwise free. A barrier is its top over the starting state. That top wasn't tested for a second unstable direction, so a lower way may lie beside it. The polarisation is half the charge that a reversal moves along c, by Berry phases. Those phases, and the images' and the reversed state's energies, are at (¼, ¼, ¼). The steepest slope is the field along c at which the band's own path would run downhill throughout. Nothing is relaxed in a field, so it only estimates the intrinsic coercive field. Real films switch by nuclei and moving walls, at lower fields. The free path holds no atoms, and its barrier depends on the cell's size. It was searched with PET-MAD, on which its way between the saddles rests. The other methods have only the saddle that is highest in the main one.", "known_errors": ["The checks against measurements give mean differences, for r²SCAN+rVV10 unless another method is named. Our marks were set beforehand. A value's is in brackets, and changes between compositions or stresses have to be within 50% of their size, with 80% going the right way.", "The polarisation by the tetragonal route, against spontaneous ones inferred from Y-doped HfO2 films: 12% off on 3 values (mark 20%). This met our marks.", "That polarisation, against √3 times the remanent one of (111) HfO2 films with Ce, Y or Zr: 2.1 times as large on 5 values (mark 20%); the changes are 46% off; 2 of 2 go the right way. This missed our marks. A remanent value counts only the part of a film that is polar and switches.", "The steepest slope of a uniform reversal's energy against its polarisation, on the route where it's least, against the coercive fields along c of (111) HfO2 films with Ce, Y or Zr: 7.7 times as large on 5 values (mark 50%). This missed our marks. Films switch by nuclei and moving walls.", "Barriers have no measured values. Other dopants weren't checked, nor the effects of vacancies or strain.", "VASP's r²SCAN+rVV10 differs by 4% on 22 barriers (of 74 meV per formula unit on average).", "In undoped crystals, on 24 barriers (of 106 meV per formula unit on average), the differences from the RPA are 5% for r²SCAN+rVV10, 7% for r²SCAN, 5% for PBEsol, 9% for LDA and 12% for HSE06.", "The free path is searched twice, the second time harder, and the lower sound one is kept. ", "Our DFT code warns that the Berry phases' mesh is coarse, but 2×2×4 k-points changed 15 polarisations by 0.3% at most.", "Another quasi-random arrangement of the dopants changed 48 uniform barriers by 11% on average, and 37 meV per formula unit at most."], "doubts": ["Some of these results are doubtful; see the notes after them."], "starting_state": {"r²SCAN+rVV10": {"a_b_c_A": [5.383, 5.118, 4.997], "angles_deg": [90.4, 89.8, 90.0], "volume_per_cation_site_A3": 34.42, "by_element": {"Ge": {"coordination": 5.3, "bond_A": 1.908, "bader_charge_e": 2.51}, "Hf": {"coordination": 6.2, "bond_A": 2.12, "bader_charge_e": 2.73}, "Zr": {"coordination": 6.4, "bond_A": 2.144, "bader_charge_e": 2.69}, "O": {"coordination": 3.1, "bond_A": 2.113, "bader_charge_e": -1.35}}, "mean_anion_shifts_from_fluorite_A": {"tetragonal_along_a": 0.416, "polar_along_c": 0.207, "antipolar_along_c": 0.262}, "mean_stress_in_the_plane_GPa": 7.1}, "gap_eV": {"r²SCAN+rVV10": 4.48, "HSE06": 5.63}}, "uniform_reversal": {"by the tetragonal structure": {"motion": "The threefold oxygens go back through their fluorite sites, and the same layers end polar.", "barrier_meV_per_formula_unit": {"r²SCAN+rVV10": 12.6, "PBEsol": 10.6, "LDA": 15.5, "HSE06": 7.1}, "HSE06_along_the_band": {"about": "The r²SCAN+rVV10 top is image 21, where the start is 0. HSE06 was run on each inner image whose r²SCAN+rVV10 energy over the start is positive and exceeds 80% of HSE06's at that top, and its highest counts as its top. Its own path wasn't relaxed.", "energy_by_image_meV_per_formula_unit": {"14": -9.8, "20": 0.3, "21": 7.1, "22": 7.0, "the band's end": 5.8}}, "polarisation_uC_per_cm2": {"r²SCAN+rVV10": 36.0, "PBEsol": 37.3, "LDA": 41.6}, "reversed_state's_energy_meV_per_formula_unit": {"r²SCAN+rVV10": 7.3, "PBEsol": 6.8, "LDA": 7.6}, "no_field": "In r²SCAN+rVV10, PBEsol and LDA the band takes another way, or is too irregular for one.", "r²SCAN+rVV10": {"tetragonal_minimum": "a distorted one, in which only 0% of the Hf and Zr that could have eight bonds keep them", "note": "A structure on the way lies below both polar states, so they're only metastable against it.", "anions'_mean_travel_against_the_cations_A": 0.418, "effective_charge_of_an_anion_over_that_travel_e": -1.85, "images": {"charge_switched_uC_per_cm2": [0.0, 1.8, 4.8, 12.6, 20.3, 26.2, 30.4, 30.2, 31.2, 32.3, 34.6, 36.6, 38.2, 39.6, 39.8, 39.7, 39.1, 38.5, 43.2, 50.5, 59.0, 66.0, 69.0, 71.9], "energy_meV_per_formula_unit": [0.0, 1.4, 2.6, 1.5, -3.9, -25.2, -35.5, -21.9, -4.5, 1.0, -7.9, -15.8, -6.8, 4.5, 6.2, -3.0, -15.8, -25.7, -15.9, 3.5, 10.2, 12.9, 10.6, 7.3], "largest_force_left_eV_per_A": 0.04}}, "top": {"r²SCAN+rVV10": {"a_b_c_A": [5.383, 5.118, 5.014], "angles_deg": [89.5, 87.7, 90.0], "volume_per_cation_site_A3": 34.51, "by_element": {"Ge": {"coordination": 4.9, "bond_A": 1.89, "bader_charge_e": 2.5}, "Hf": {"coordination": 6.2, "bond_A": 2.119, "bader_charge_e": 2.73}, "Zr": {"coordination": 6.2, "bond_A": 2.129, "bader_charge_e": 2.69}, "O": {"coordination": 3.0, "bond_A": 2.104, "bader_charge_e": -1.35}}, "mean_anion_shifts_from_fluorite_A": {"tetragonal_along_a": 0.425, "polar_along_c": -0.178, "antipolar_along_c": -0.265}, "mean_stress_in_the_plane_GPa": 5.5}, "gap_eV": {"r²SCAN+rVV10": 4.41, "HSE06": 5.54}}}, "with the layers changing roles": {"motion": "The spacer layers turn polar as the polar ones turn into spacers. Halfway is the Pbcn structure, or the tetragonal one where the antipolar shift vanishes.", "barrier_meV_per_formula_unit": {"r²SCAN+rVV10": 2.1}, "HSE06_along_the_band": {"about": "The r²SCAN+rVV10 top is image 2, where the start is 0. HSE06 was run on each inner image whose r²SCAN+rVV10 energy over the start is positive and exceeds 80% of HSE06's at that top, and its highest counts as its top. Its own path wasn't relaxed.", "energy_by_image_meV_per_formula_unit": {"1": -0.7, "2": -2.0, "3": -5.3, "15": -4.9, "16": -2.7}}, "polarisation_uC_per_cm2": {"r²SCAN+rVV10": 35.1, "LDA": 41.1}, "steepest_slope_as_a_field_there_and_back_MV_per_cm": {"r²SCAN+rVV10": [25.0, 25.7]}, "reversed_state's_energy_meV_per_formula_unit": {"r²SCAN+rVV10": -0.3, "LDA": -0.3}, "no_field": "In LDA the band takes another way, or is too irregular for one.", "antipolar_shift_near_halfway_A": {"r²SCAN+rVV10": 0.28, "LDA": 0.29}, "r²SCAN+rVV10": {"note": "A structure on the way lies below both polar states, so they're only metastable against it.", "anions'_mean_travel_against_the_cations_A": 0.409, "effective_charge_of_an_anion_over_that_travel_e": -1.84, "images": {"charge_switched_uC_per_cm2": [0.0, 2.6, 5.9, 9.1, 12.1, 16.7, 21.6, 26.4, 30.4, 35.4, 40.5, 44.6, 49.3, 54.3, 59.5, 63.3, 66.7, 70.3], "energy_meV_per_formula_unit": [0.0, 1.2, 2.2, 0.9, -0.3, -0.3, -5.2, -17.8, -35.0, -56.8, -36.6, -19.6, -6.7, -1.5, -1.2, 0.1, 0.2, -0.3], "largest_force_left_eV_per_A": 0.08}}, "top": {"r²SCAN+rVV10": {"a_b_c_A": [5.383, 5.118, 5.013], "angles_deg": [90.5, 87.9, 90.0], "volume_per_cation_site_A3": 34.51, "by_element": {"Ge": {"coordination": 5.4, "bond_A": 1.91, "bader_charge_e": 2.52}, "Hf": {"coordination": 6.1, "bond_A": 2.112, "bader_charge_e": 2.73}, "Zr": {"coordination": 6.4, "bond_A": 2.14, "bader_charge_e": 2.69}, "O": {"coordination": 3.1, "bond_A": 2.109, "bader_charge_e": -1.35}}, "mean_anion_shifts_from_fluorite_A": {"tetragonal_along_a": 0.423, "polar_along_c": 0.174, "antipolar_along_c": 0.268}, "mean_stress_in_the_plane_GPa": 6.0}, "gap_eV": {"r²SCAN+rVV10": 4.49, "HSE06": 5.63}}}, "across the cation planes": {"motion": "The threefold oxygens go on through a plane of cations, by the Pbcm structure. That moves charge the opposite way to the other two routes.", "no_band_to_a_reversed_state": "In r²SCAN+rVV10 the reversed state distorted past our own limits for counting it as that phase, or changed its variant. It ended 0.33 Å rms from the pure polar phase, with 7 atoms over 0.7 Å from its sites, and 43% of the way to the monoclinic phase."}}, "easiest_uniform_route": {"r²SCAN+rVV10": "with the layers changing roles"}, "lowest_free_path_found": {"search": "PET-MAD relaxed 12 paths, towards 2 reversed states. The one that was kept, by its r²SCAN+rVV10 top, began as the route with the layers changing roles, taken as a moving front. It has 1 high summit in PET-MAD, of which r²SCAN+rVV10 refined 1.", "barrier_meV_per_formula_unit": {"r²SCAN+rVV10": 0.8, "PBEsol": 0.3, "LDA": 2.6}, "note": "Its rows of oxygen are in step at its top, as at a saddle of uniform reversal, though a single atom can lead the motion there.", "PET-MAD": {"deepest_well_on_the_way_under_both_polar_states_meV_per_formula_unit": 64}, "r²SCAN+rVV10": {"barrier_eV_per_cell": 0.03, "rows_of_oxygen_at_the_top": {"under a fifth of the way": 16, "on their way": 0, "over four fifths of the way": 0}}, "top": {"r²SCAN+rVV10": {"a_b_c_A": [5.383, 5.118, 5.006], "angles_deg": [90.5, 88.7, 90.0], "volume_per_cation_site_A3": 34.47, "by_element": {"Ge": {"coordination": 5.4, "bond_A": 1.91, "bader_charge_e": 2.52}, "Hf": {"coordination": 6.1, "bond_A": 2.117, "bader_charge_e": 2.73}, "Zr": {"coordination": 6.4, "bond_A": 2.142, "bader_charge_e": 2.69}, "O": {"coordination": 3.1, "bond_A": 2.111, "bader_charge_e": -1.35}}, "mean_anion_shifts_from_fluorite_A": {"tetragonal_along_a": 0.42, "polar_along_c": 0.189, "antipolar_along_c": 0.266}, "mean_stress_in_the_plane_GPa": 6.6}, "gap_eV": {"r²SCAN+rVV10": 4.46, "HSE06": 5.6}}}, "changes": {"from": "Hf0.5Zr0.5O2 with Ge on 6.25% of the cation sites, as a (001) film at 0% biaxial strain", "the barrier to uniform reversal by the tetragonal structure, in meV per formula unit": {"r²SCAN+rVV10": -22.0, "PBEsol": -24.9, "LDA": -21.1, "HSE06": -22.7, "methods_agree_on_the_sign": "yes among these, but the polar phase isn't kept in r²SCAN"}, "the barrier to uniform reversal with the layers changing roles, in meV per formula unit": "Not compared, as the two cases' bands pass by different structures halfway.", "the barrier on the lowest free path found, in meV per formula unit": {"r²SCAN+rVV10": -18.7, "PBEsol": -20.1, "LDA": -16.6, "methods_agree_on_the_sign": "yes among these, but the polar phase isn't kept in r²SCAN", "note": "The two paths differ in kind, as only one has its rows in step at its top."}, "the polarisation that reverses by the tetragonal structure, in μC/cm²": {"r²SCAN+rVV10": -8.8, "PBEsol": -8.7, "LDA": -7.5, "methods_agree_on_the_sign": "yes among these, but the polar phase isn't kept in r²SCAN"}}, "r²SCAN+rVV10_structure_at_the_top_with_the_layers_changing_roles": {"cell_A": [[10.767, 0.0, 0.0], [0.0, 10.236, 0.0], [0.364, -0.095, 10.019]], "fractional_positions": {"Ge": "0.0268 0.9855 0.0077; 0.2143 0.5054 0.2688", "Hf": "0.0198 0.0065 0.5002; 0.9766 0.2342 0.7521; 0.0077 0.4927 0.5108; 0.9813 0.7424 0.2565; 0.2654 0.2425 0.5021; 0.2620 0.7472 0.4991; 0.4923 0.2500 0.2518; 0.4730 0.2408 0.7561; 0.5260 0.5110 0.9978; 0.5214 0.4922 0.5094; 0.4842 0.7378 0.2516; 0.7199 0.0115 0.7524; 0.7670 0.2563 0.0068; 0.7691 0.2384 0.4952; 0.7697 0.7494 0.9998", "Zr": "0.9909 0.2321 0.2385; 0.0237 0.5062 0.0013; 0.9875 0.7456 0.7495; 0.2387 0.0123 0.2444; 0.2281 0.0099 0.7591; 0.2660 0.2747 0.0244; 0.2345 0.5105 0.7400; 0.2712 0.7385 0.0002; 0.5071 0.9943 0.0143; 0.5139 0.0092 0.4955; 0.4820 0.7398 0.7398; 0.7397 0.0068 0.2386; 0.7387 0.5100 0.2519; 0.7395 0.5115 0.7452; 0.7613 0.7587 0.5105", "O": "0.1454 0.1392 0.1199; 0.1131 0.1409 0.3758; 0.1376 0.1438 0.6304; 0.0624 0.0995 0.8710; 0.0900 0.3949 0.1681; 0.1842 0.4058 0.4237; 0.0715 0.4004 0.6743; 0.1830 0.4066 0.9125; 0.1627 0.6231 0.1304; 0.0876 0.6168 0.3672; 0.1362 0.6399 0.6191; 0.1117 0.6450 0.8768; 0.0694 0.9030 0.1666; 0.1778 0.8979 0.4096; 0.0735 0.9019 0.6636; 0.1794 0.9053 0.9332; 0.3943 0.1306 0.1255; 0.3607 0.1090 0.3748; 0.3866 0.1069 0.6268; 0.3214 0.1420 0.8734; 0.3267 0.3805 0.1898; 0.4336 0.3399 0.4275; 0.3237 0.3489 0.6675; 0.4350 0.3521 0.9300; 0.4144 0.6352 0.1012; 0.3282 0.6204 0.3461; 0.3876 0.6100 0.6065; 0.3599 0.6103 0.8618; 0.3347 0.8635 0.1594; 0.4284 0.8417 0.4250; 0.3163 0.8435 0.6731; 0.4270 0.8523 0.9075; 0.6458 0.1387 0.1169; 0.6118 0.1423 0.3686; 0.6367 0.1435 0.6209; 0.5722 0.1149 0.8662; 0.5836 0.3998 0.1635; 0.6833 0.3991 0.4220; 0.5720 0.4032 0.6812; 0.6886 0.4077 0.9179; 0.6540 0.6377 0.1213; 0.5894 0.6221 0.3674; 0.6397 0.6351 0.6176; 0.6112 0.6444 0.8688; 0.5757 0.9005 0.1777; 0.6817 0.9089 0.4167; 0.5751 0.8973 0.6593; 0.6811 0.9060 0.9276; 0.9035 0.0960 0.0984; 0.8624 0.1103 0.3587; 0.8884 0.1090 0.6123; 0.8187 0.1467 0.8492; 0.8336 0.3430 0.1748; 0.9334 0.3424 0.4135; 0.8292 0.3535 0.6579; 0.9376 0.3469 0.9249; 0.9023 0.6081 0.1277; 0.8413 0.6256 0.3745; 0.8901 0.6154 0.6231; 0.8620 0.6171 0.8740; 0.8230 0.8396 0.1750; 0.9309 0.8495 0.4256; 0.8212 0.8498 0.6822; 0.9357 0.8569 0.9291"}}, "notes_on_the_results": {"doubts": ["In r²SCAN, the polar phase relaxed to a structure nearer to the monoclinic phase. It ended 0.16 Å rms from the pure monoclinic phase, with 0 atoms over 0.7 Å from its sites, and 23% of the way to the Pbcn phase.", "In r²SCAN+rVV10 the band by the tetragonal structure passes through a structure 36 meV per formula unit below both polar states. The barrier that is given counts from the start, and the climb out of that structure is larger.", "In PBEsol, the reversed state of the route with the layers changing roles distorted past our own limits for counting it as that phase, or changed its variant. It ended 0.34 Å rms from the pure polar phase, with 7 atoms over 0.7 Å from its sites, and 43% of the way to the monoclinic phase.", "In r²SCAN+rVV10 the band with the layers changing roles passes through a structure 56 meV per formula unit below both polar states. The barrier that is given counts from the start, and the climb out of that structure is larger.", "On the route with the layers changing roles none of HSE06's inner points lies above the start, so it's given no barrier.", "In LDA the band with the layers changing roles settled on another way than in r²SCAN+rVV10, so its top (4.9 meV per formula unit) isn't counted as this route's barrier.", "In PET-MAD the free path passes through a structure 64 meV per formula unit below both polar states. The barrier that is given counts from the start, and the climb out of that structure is larger.", "The structure found as the free path's top lies no higher than an end of its path in HSE06 (-1.4 meV per formula unit), so it's no top there, and isn't given as a barrier."]}, "run_times": ["tighter r²SCAN+rVV10 relaxations of the phases in our DFT code, 6 runs (96 atoms): 62 to 365 s each on 8 vCPUs (AMD EPYC, Intel Xeon).", "one route's r²SCAN+rVV10 relaxations and elastic bands in our DFT code, with starts and steps from PET-MAD, 4 runs (96 atoms): 318 to 2,656 s each on 8 vCPUs (AMD EPYC, Intel Xeon).", "a search for paths with PET-MAD, and its r²SCAN+rVV10 saddles in our DFT code, 2 runs (96 atoms): 775 to 1,432 s each on 16 vCPUs (AMD EPYC).", "r²SCAN+rVV10 single points in our DFT code, with a search for lower electronic states and Bader charges (96 atoms): 8,653 s on 8 vCPUs (Intel Xeon).", "the phases, bands and saddle relaxed again in r²SCAN, in our DFT code, with steps from PET-MAD (96 atoms): 551 s on 8 vCPUs (AMD EPYC).", "tighter r²SCAN relaxations of the phases in our DFT code (96 atoms): 218 s on 8 vCPUs (Intel Xeon).", "r²SCAN single points in our DFT code, with a search for lower electronic states (96 atoms): 523 s on 8 vCPUs (Intel Xeon).", "the phases, bands and saddle relaxed again in PBEsol, in our DFT code, with steps from PET-MAD (96 atoms): 2,567 s on 8 vCPUs (Intel Xeon).", "tighter PBEsol relaxations of the phases in our DFT code (96 atoms): 336 s on 8 vCPUs (Intel Xeon).", "PBEsol single points in our DFT code, with a search for lower electronic states (96 atoms): 187 s on 8 vCPUs (AMD EPYC).", "the phases, bands and saddle relaxed again in LDA, in our DFT code, with steps from PET-MAD (96 atoms): 2,216 s on 8 vCPUs (Intel Xeon).", "tighter LDA relaxations of the phases in our DFT code (96 atoms): 492 s on 8 vCPUs (Intel Xeon).", "LDA single points in our DFT code, with a search for lower electronic states (96 atoms): 233 s on 8 vCPUs (Intel Xeon).", "HSE06 single points in our DFT code, with a search for lower electronic states (96 atoms): 2,298 s on 16 vCPUs (AMD EPYC).", "r²SCAN+rVV10 single points in our DFT code, with a search for lower electronic states and Berry phases (96 atoms): 2,876 s on 8 vCPUs (Intel Xeon).", "PBEsol single points in our DFT code, with a search for lower electronic states and Berry phases (96 atoms): 382 s on 8 vCPUs (Intel Xeon).", "LDA single points in our DFT code, with a search for lower electronic states and Berry phases (96 atoms): 932 s on 8 vCPUs (Intel Xeon).", "HSE06 single points in our DFT code, with a search for lower electronic states, 3 runs (96 atoms): 18 to 46 s each on one H100."]}